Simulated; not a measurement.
{"material": "amorphous Fe₈₈B₁₂", "nominal_atomic_percent": {"B": 12.0, "Fe": 88.0}, "how_its_cells_were_made": "The learned potential PET-OMat-S 1.0 cooled 4 melts of about 100 atoms (starting temperature 2600 to 2700 K) at 70 to 75 K/ps, with its pressure corrected to DFT's, to 45% of their starting temperature, and then to 300 K in a few ps. VASP, in r²SCAN at one k-point, with collinear spin from a ferromagnetic start, then relaxed each glass's atoms and volume at 0 K. So fast a quench leaves more disorder than a real glass has, and the composition may really crystallise or unmix.", "cell": "Number 4 of 4. One cell's values scatter about the glass's.", "atoms_in_the_cell": {"B": 12, "Fe": 88}, "structure": {"method": "A learned potential's quench, relaxed in r²SCAN by VASP.", "cubic_cell_side_angstrom": 10.382, "positions_angstrom": {"B": [[4.18, 2.03, 4.75], [7.74, 2.74, 9.37], [2.12, 1.99, 0.67], [4.7, 3.62, 2.0], [9.63, 3.72, 3.01], [4.33, 4.23, 0.4], [9.42, 5.14, 0.24], [1.53, 5.27, 8.86], [0.93, 0.06, 8.34], [5.94, 9.03, 2.6], [1.5, 9.33, 5.41], [5.75, 2.69, 7.24]], "Fe": [[5.63, 7.95, 0.77], [6.1, 4.53, 3.16], [8.21, 0.92, 0.03], [1.95, 2.4, 5.25], [7.03, 1.13, 8.21], [6.99, 8.48, 4.42], [3.25, 5.34, 7.47], [6.42, 6.83, 8.97], [2.76, 9.48, 7.49], [5.62, 2.2, 3.24], [4.73, 6.09, 5.03], [0.39, 1.03, 10.18], [7.78, 9.55, 6.49], [4.82, 8.8, 5.56], [8.99, 7.19, 3.22], [8.07, 3.58, 4.64], [2.09, 5.06, 5.4], [0.69, 7.52, 4.56], [1.3, 8.94, 9.72], [2.29, 6.28, 3.23], [8.37, 5.4, 6.79], [4.46, 7.82, 3.25], [0.5, 8.57, 7.11], [9.82, 5.35, 4.53], [8.24, 6.95, 0.55], [5.81, 1.03, 5.91], [7.95, 8.97, 2.07], [9.25, 10.08, 8.34], [5.83, 3.52, 5.34], [8.54, 1.39, 6.16], [0.46, 0.57, 6.28], [1.21, 3.87, 3.6], [4.17, 9.92, 1.57], [3.82, 3.11, 6.58], [1.68, 10.31, 1.54], [8.81, 7.49, 8.31], [4.91, 0.05, 3.83], [2.1, 1.58, 7.69], [9.52, 0.37, 2.16], [4.25, 6.09, 9.69], [4.23, 2.02, 0.7], [1.07, 0.35, 3.85], [7.52, 0.62, 4.05], [4.45, 1.28, 8.13], [9.11, 3.14, 0.51], [6.53, 2.91, 0.82], [4.24, 5.77, 2.0], [6.13, 5.37, 0.71], [0.19, 6.67, 9.82], [5.56, 3.52, 9.1], [0.24, 5.33, 1.89], [6.59, 6.89, 2.63], [2.8, 0.46, 9.76], [3.72, 3.93, 3.92], [1.49, 3.75, 7.53], [0.58, 7.99, 1.94], [8.2, 4.97, 2.17], [2.61, 3.76, 1.65], [5.61, 9.5, 7.69], [4.47, 7.35, 7.45], [2.58, 9.03, 3.55], [9.01, 7.46, 5.77], [9.67, 2.11, 8.36], [3.08, 3.35, 9.34], [7.72, 4.84, 9.51], [7.32, 5.93, 4.69], [9.84, 1.93, 4.22], [7.27, 9.1, 9.55], [9.81, 4.55, 8.54], [9.47, 9.53, 4.52], [0.54, 2.31, 1.99], [2.97, 1.62, 2.96], [2.29, 7.21, 8.57], [6.73, 7.39, 6.66], [9.49, 9.1, 0.21], [0.89, 3.64, 10.15], [10.1, 3.49, 6.11], [8.09, 2.38, 2.51], [2.95, 7.87, 1.06], [7.67, 3.29, 7.33], [5.58, 0.38, 10.04], [0.54, 6.1, 6.98], [2.19, 5.72, 0.44], [5.8, 5.07, 7.19], [2.63, 7.49, 5.87], [6.53, 0.47, 1.78], [4.15, 8.76, 9.48], [3.17, 0.36, 5.54]]}}, "density": {"method": "The volume that VASP's r²SCAN gave after the learned potential's quench.", "known_error": "Against 31 measured amorphous metals it was 3% high on average, and its root-mean-square error in a change was 9%.", "g_per_cm3": 7.48}}